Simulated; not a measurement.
{"property": "binding of a point defect to a dislocation", "host": "ZnTe", "host_structure": "zinc-blende", "dislocation": "30° Shockley partial", "burgers_vector": "1/6⟨112⟩, 2.50 Å long", "line": "⟨110⟩", "glide_plane": "{111}", "core": "Zn core", "form": "glide set, unreconstructed", "defect": "As in place of Te", "series": ["Substitutes for Te, and its vacancy, at the 30° Shockley partial (Zn core) in ZnTe, by defect", "As in place of Te at the dislocations of ZnTe, by dislocation"], "definition": "The defect's energy in the perfect crystal less that at its best place found at the core, each over the same cell without it, so that a positive value means attraction. The defect is defined by the atoms added and removed, and may take any shape. The main value has the Fermi level at the middle of each method's own gap, and on each side the charge that HSE06 makes stable there, among those found. The cores' own bands keep their filling.", "cell": "A periodic cell of 576 atoms, 17.3 Å long along the line, has two straight dislocations of opposite sign, joined by a ribbon of intrinsic stacking fault. Each lies 21 Å from the nearest other, and the cell was strained to cancel its mean stress, except along the line. The two cores are chemically unlike, and can carry opposite charges, which shifts each one's electrostatic potential. One dislocation takes the defect.", "method": "Plane-wave PAW DFT in our DFT code, at 0 K, with no vibrations or spin–orbit coupling. Every run has a cutoff of 330 eV (the middle of its fade, and below the program's default for many elements), with our DFT code's larger frozen core for Te, and Gaussian smearing of 0.01 eV. r²SCAN relaxed the structures, at its own lattice. The values in HSE06 and a dielectric-dependent r²SCAN hybrid (12.7% exact exchange, which is 1/ε∞ in r²SCAN) are single points on those. Each supercell's energy follows our DFT code's search for lower electronic states, magnetic ones included. The reference is a perfect supercell of 576 atoms with the same length along the line. Forces are under 0.02 eV/Å, at the k-point (¼, ¼, ¼). Charged cells have Kumagai and Oba's correction, with r²SCAN's static permittivity (a mean of 10.5), and the two cells are aligned by the potential at the atoms farthest from the cores. A charge counts only where our own test finds its carriers bound to the defect, and not spread through the cell or along a core. A carrier that only a hybrid's own relaxation would trap is missed.", "search": "At the core the learned potential PET-MAD made 57 relaxations, from unlike sites and from random leaps. At each charge of the main search another learned potential relaxed 35 starts. DFT relaxed 17 structures: the lowest of those and some sites picked for their strain or bonding, and at other charges its own lowest and some with a bond opened. The perfect crystal was searched likewise, with 3 in DFT.", "known_errors": "This kind of calculation missed its small check against measurements. In Si, r²SCAN binds neutral O 44% and neutral B 90% more strongly than measured, and neutral Au 53% more weakly, though measurements average over sites. A weaker check of sites, mostly against images of nitride alloys, passed with 9 of 10: in eight cases in GaN, AlN and diamond (four from one experiment) r²SCAN puts the solute on the observed side of the core, as its size alone would, and in GaN it picks the dislocation that gathers more Al, but not the one that gathers more Mg. Binding energies in other hosts, and the charge levels, are unchecked. In 15 repeats, a cell with 1.8 times the atoms changed r²SCAN's binding by 0.025 eV (3%) on average, and by up to 0.08 eV (20%) for a charged dopant in GaAs. In 5, a longer line changed it by 0.016 eV (1%) on average. In 29 random cases, two searches from different seeds, one twice as wide and neither with exchanges of atoms, gave main values within 0.05 eV in 25. For a vacancy and an interstitial in SiC they differed by 0.6 and 0.7 eV (19 and 66%). In 6 cases the energy at some charge differed by over 0.1 eV, so the other charges and the levels are less sure. On 67 bindings in 14 semiconductors, r²SCAN in VASP differed by 0.024 eV (2%) on average, and at most by 0.18 eV (43%), for Cu in InP. That leaves out five in which VASP ended in another spin state, and those in which it gave no value. In 58 tests of r²SCAN, PBEsol and RPBE on small cells, these settings gave forces within 0.5% of those at 600 eV with the default cores.", "doubts": ["A charged defect's binding here includes the electrostatic potential of a charged line, which depends on the distance to the other core, and in a real crystal on its screening."], "charge": {"at_the_core": -1, "in_the_perfect_crystal": -1}, "binding_energy_eV": {"r²SCAN": 0.49, "HSE06": 0.51, "dielectric-dependent r²SCAN hybrid": 0.51}, "agreement": "All find attraction. They span 0.02 eV, or 4% of their mean size.", "by_charge": {"+1": {"r²SCAN at the core": "leaves holes in a band", "r²SCAN in the perfect crystal": "leaves holes in a band"}, "0": {"r²SCAN at the core": "leaves holes in a band", "r²SCAN in the perfect crystal": "leaves holes in a band"}, "−1": {"r²SCAN at the core": "4 Zn at 2.34–2.41 Å, 0.0 μB", "r²SCAN in the perfect crystal": "4 Zn at 2.40 Å, 0.0 μB", "binding_eV": {"r²SCAN": 0.49, "HSE06": 0.51}}, "−2": {"r²SCAN at the core": "4 Zn at 2.34–2.41 Å, 1.0 μB, but not stable while the clean core is neutral, so the core itself may hold these carriers", "r²SCAN in the perfect crystal": "not calculated"}, "−3": {"r²SCAN at the core": "4 Zn at 2.34–2.40 Å, 0.0 μB, but not stable while the clean core is neutral, so the core itself may hold these carriers", "r²SCAN in the perfect crystal": "not calculated"}}, "charge_levels": {"about": "Transitions between the charges that count, in eV above the perfect crystal's valence edge, so with no shallow, hydrogen-like ones. HSE06 has only the charges that r²SCAN makes stable, or nearly so, in or near its gap, at the core or in the crystal. The core's are given only within the window in which the clean core stays neutral, as judged by the clean array's bands and by opening or forming a bond to trap two carriers, with like trials of one.", "r²SCAN": {"crystal's_gap": 1.8, "in_the_perfect_crystal": "none found", "window": [0.44, 1.04], "at_the_core": "none found", "binding_eV_with_the_Fermi_level_at_the_window's_ends": [0.49, 0.49]}, "HSE06": {"crystal's_gap": 2.24, "in_the_perfect_crystal": "none found", "window": [0.5, 1.39], "at_the_core": "none found", "binding_eV_with_the_Fermi_level_at_the_window's_ends": [0.51, 0.51]}}, "by_place": {"about": "r²SCAN's binding at each unlike place that it relaxed, with the charge −1 there and in the perfect crystal.", "columns": ["x from the core's middle (Å)", "y", "the clean site's volume (% over the crystal's)", "nearest atoms", "binding (eV)"], "rows": [[0.0, 2.7, -1.9, "4 Zn at 2.34–2.41 Å", 0.49], [-2.2, -1.0, 2.3, "4 Zn at 2.34–2.44 Å", 0.48], [2.2, -1.0, 3.5, "4 Zn at 2.35–2.45 Å", 0.46], [-0.6, -4.5, 3.9, "4 Zn at 2.39–2.43 Å", 0.25], [-10.0, 9.6, 0.0, "4 Zn at 2.39–2.40 Å", 0.0, "between the dislocations"]]}, "structures_in_r²SCAN": {"about": "Of the main states. Atoms are given in Å from the guest, with z along the line, and at the core y normal to {111}. The crystal's nearest neighbours are 2.65 Å apart. A Löwdin charge depends on its basis, and suits only a comparison of the two places.", "clean_core": {"period_ang": 4.32, "in_8.65_ang_of_line": {"rings_of_3_4_5_or_7_atoms": {}, "atoms_without_their_four_usual_neighbours": {"Zn bonded to 3 Te": 2}}, "shortest_and_longest_bonds_ang": {"Zn–Te": [2.56, 2.72]}, "least_and_greatest_bond_angle_deg": [93, 125]}, "at_the_core": {"ang_from_the_core's_middle": 2.7, "side": "the extra half-plane's (compressed)", "clean_site's_Voronoi_volume_percent_over_the_crystal's": -1.9, "clean_site's_neighbours": {"Zn": 4}, "electron's_potential_energy_at_the_clean_site_over_the_far_atoms'_eV": -0.4, "nearest_atoms": "4 Zn at 2.34–2.41 Å", "ang_off_its_site": 0.02, "host_atoms_that_moved_over_0.3_bonds": 0, "Lowdin_charge_e": -1.42, "moment_added_to_the_cell_muB": 0.0, "charge_correction_eV": 0.06, "atoms": ["As 0.00 0.00 0.00", "Zn -0.02 -2.34 -0.05", "Zn -1.20 0.76 -1.92", "Zn 2.27 0.74 -0.22", "Zn -1.18 0.75 1.96", "Te 3.63 -0.17 1.86", "Te -3.67 -0.17 -1.91", "Te 2.48 3.38 -0.18", "Te -1.26 3.39 -2.15", "Te -1.26 3.39 2.16", "Te -0.03 0.00 -4.27", "Te -0.03 0.00 4.29", "Te 2.11 -3.73 -0.64", "Te -2.16 -3.71 0.54", "Te 3.62 -0.17 -2.40", "Te -3.64 -0.16 2.40", "Zn 3.44 -2.78 1.52", "Zn -3.50 -2.78 -1.62"]}, "in_the_perfect_crystal": {"nearest_atoms": "4 Zn at 2.40 Å", "ang_off_its_site": 0.0, "host_atoms_that_moved_over_0.3_bonds": 0, "Lowdin_charge_e": -1.4, "moment_added_to_the_cell_muB": 0.0, "charge_correction_eV": 0.06, "atoms": ["As 0.00 0.00 0.00", "Zn 2.26 0.80 0.00", "Zn 0.00 -2.40 0.00", "Zn -1.13 0.80 1.96", "Zn -1.13 0.80 -1.96", "Te 1.23 -3.50 2.13", "Te 2.48 3.49 0.00", "Te -3.70 0.01 -2.15", "Te -3.70 0.01 2.15", "Te 3.72 0.01 -2.13", "Te -1.24 3.49 2.15", "Te -2.46 -3.51 0.00", "Te -1.24 3.49 -2.15", "Te 1.23 -3.51 -2.13", "Te 3.72 0.01 2.13", "Te -0.01 0.01 4.29", "Te -0.01 0.01 -4.29"]}}, "run_times": ["r²SCAN relaxation of the host alone in the dipole's cell, with a search for lower electronic states, in our DFT code (576 atoms): 57 s on one H100.", "a search of a defect's sites and shapes, with the learned potential PET-MAD, 2 runs (576 atoms): 189 to 423 s each on 16 vCPUs (AMD EPYC).", "r²SCAN relaxation of the defect in the dipole's cell, with a search for lower electronic states, in our DFT code, 17 runs (576 atoms): 60 to 219 s each on one H100.", "relaxations with a learned potential, and not DFT, 8 runs (576 atoms): 4 to 9 s each on one shared H100.", "r²SCAN relaxation of the host after the guest has left, in the dipole's cell, with a search for lower electronic states, in our DFT code, 4 runs (576 atoms): 64 to 87 s each on one H100.", "HSE06 single point of the defect in the dipole's cell, with a search for lower electronic states, in our DFT code, 2 runs (576 atoms): 161 s each on one H100.", "HSE06 single point of the host alone in the dipole's cell, with a search for lower electronic states, in our DFT code (576 atoms): 124 s on one H100.", "r²SCAN relaxation of carriers that the clean core traps, in the dipole's cell, with a search for lower electronic states, in our DFT code, 6 runs (576 atoms): 71 to 359 s each on one H100.", "HSE06 single point of carriers that the clean core traps, in the dipole's cell, with a search for lower electronic states, in our DFT code, 3 runs (576 atoms): 129 to 148 s each on one H100.", "dielectric-dependent r²SCAN hybrid single point of the defect in the dipole's cell, with a search for lower electronic states, in our DFT code (576 atoms): 203 s on one H100.", "dielectric-dependent r²SCAN hybrid single point of the host alone in the dipole's cell, with a search for lower electronic states, in our DFT code (576 atoms): 190 s on one H100.", "r²SCAN relaxation of the host alone in the perfect supercell, with a search for lower electronic states, in our DFT code (576 atoms): 49 s on one H100.", "r²SCAN relaxation of the defect in the perfect supercell, with a search for lower electronic states, in our DFT code, 3 runs (576 atoms): 61 to 102 s each on one H100.", "HSE06 single point of the defect in the perfect supercell, with a search for lower electronic states, in our DFT code (576 atoms): 162 s on one H100.", "HSE06 single point of the host alone in the perfect supercell, with a search for lower electronic states, in our DFT code (576 atoms): 127 s on one H100.", "dielectric-dependent r²SCAN hybrid single point of the defect in the perfect supercell, with a search for lower electronic states, in our DFT code (576 atoms): 216 s on one H100.", "dielectric-dependent r²SCAN hybrid single point of the host alone in the perfect supercell, with a search for lower electronic states, in our DFT code (576 atoms): 191 s on one H100."]}